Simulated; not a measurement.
{"formula": "SrHg2O2Cl2", "space_group": "P2_1/c", "property": "point defect", "of": {"defect": "O on Cl's site", "site": ["Cl", "4e", 0.0924, 0.1777, 0.6273]}, "method": {"name": "r²SCAN supercell at one k-point, searched from several starting structures in PBEsol, corrected for its size, and set against HSE06's band edges", "program": "VASP 6.6.1, with our DFT code for the band edges and the permittivity, and pydefect 0.10.1 for the correction"}, "notes": ["The band edges are HSE06's, by our DFT code, 3.1 eV apart. Aligned by the mean electrostatic potential, HSE06's valence-band top lies 0.58 eV below r²SCAN's, and its conduction-band bottom 0.34 eV above r²SCAN's, whose gap is 2.16 eV with the supercell's settings. These values leave out spin–orbit coupling, which narrows the ground state's gap by 0.03 eV. Unless it is said below, a deep level stays put while those edges move, so its depth changes by that edge's shift.", "Each charge's spin was chosen at a k-point that splits degenerate levels, and in PBEsol unless another came close there, so a higher one may be the true one. Only the nearest neighbours are listed, so longer bonds may be left out.", "The remaining notes are on the crystal's structure and ground state.", "The gap in r²SCAN is typically 20 to 30% too narrow, by our tests."], "caution": "Some of these results are doubtful; see the notes after them.", "structure": {"cell": {"a": 8.297, "b": 7.103, "c": 11.597, "beta": 122.32}, "sites": [["Sr", "4e", 0.1523, 0.1236, 0.3752], ["Hg", "4e", 0.233, 0.5629, 0.6051], ["Hg", "4e", 0.397, 0.6696, 0.3658], ["O", "4e", 0.1522, 0.6827, 0.7288], ["O", "4e", 0.3266, 0.0767, 0.9972], ["Cl", "4e", 0.0924, 0.1777, 0.6273], ["Cl", "4e", 0.4572, 0.6024, 0.1137]], "relaxed_in": "r²SCAN", "starting_structure": "a calculated one from the Materials Project"}, "values": {"stable_charges": null, "transition_levels": null, "formation_energy_with_fermi_level_at_valence_band_top_eV": null, "formation_energy_with_fermi_level_in_mid_gap_eV": null}, "ground_state": {"method": "r²SCAN", "program": "our DFT code", "energy_above_hull_meV_per_atom": 0, "magnetic_order": "none"}, "notes_on_the_results": {"notes": ["Charges from +3 to −1 were calculated, in a supercell of 56 atoms whose images lie 10.9 Å apart. There, at one mean-value k-point, away from Γ, VASP relaxed 18 defect structures with PBEsol, and then, with r²SCAN, the best at each charge that the defect held. A relaxation stops, often at its first step in the second functional, once it is predicted to gain under 4 meV more in the first or 8 meV in the second, and that gain is counted. One that runs out of steps may have up to 50 meV left. The size correction (after Kumagai and Oba) uses a static permittivity of 9.7 to 10.9 by axis. Of two sites it is on the one that is lowest at a charge of −1, by 0.05 eV in PBEsol. Its other charges were started only there, and on another site its levels may differ.", "The defect's levels aren't settled, since at a charge of +3 the whole cell rearranged. Started from the same rearrangement, the perfect supercell gains nothing that matters in PBEsol, so the rearrangement is the defect's own, and reaches too far for this cell.", "The study goes on without counting those runs of the defect, so none of the numbers below is settled. As the Fermi level rises through the gap, the defect's charge goes from +2 to +1, then 0, then −1. (+2/+1) lies 0.36 eV above the valence-band top and 2.72 eV below the conduction-band bottom. (+1/0) lies 0.89 eV above the valence-band top and 2.20 eV below the conduction-band bottom. (0/−1) lies 1.64 eV above the valence-band top and 1.44 eV below the conduction-band bottom. A missing state could only deepen the acceptor level.", "At a charge of −1, it has 2 Hg at 2.18 to 2.91 Å, 2 Sr at 2.44 to 2.47 Å and 1 O at 2.91 Å, where Cl had 3 Sr at 2.94 to 3.24 Å, 3 Hg at 3.04 to 3.56 Å, 2 O at 3.24 to 3.50 Å and 1 Cl at 3.55 Å (of which 1 Sr is now 3.70 Å away, 1 Hg is now 3.99 Å away, 1 O is now 3.76 Å away and 1 Cl is now 3.75 Å away), and lies 0.6 Å off the site. At a charge of 0, with one unpaired electron and 71% of the atoms' spin on one O, it has 2 Hg at 2.34 to 2.45 Å, 1 Sr at 2.58 Å and 2 O at 3.14 to 3.29 Å, where Cl had 3 Sr at 2.94 to 3.24 Å, 3 Hg at 3.04 to 3.56 Å, 2 O at 3.24 to 3.50 Å and 1 Cl at 3.55 Å (of which 2 Sr are now 3.49 to 3.52 Å away, 1 Hg is now 4.38 Å away and 1 Cl is now 4.01 Å away), and lies 0.9 Å off the site. At a charge of +1, with two unpaired electrons and 49% of the atoms' spin on one O, it has 2 Hg at 2.26 to 2.33 Å, 1 Sr at 2.74 Å and 2 O at 3.17 to 3.32 Å, where Cl had 3 Sr at 2.94 to 3.24 Å, 3 Hg at 3.04 to 3.56 Å, 2 O at 3.24 to 3.50 Å and 1 Cl at 3.55 Å (of which 2 Sr are now 3.49 to 3.76 Å away, 1 Hg is now 4.66 Å away and 1 Cl is now 4.08 Å away), and lies 1.1 Å off the site. At a charge of +2, with one unpaired electron and 52% of the atoms' spin on one O and one Hg, it has 2 Hg at 2.05 to 2.28 Å, 2 Sr at 2.89 to 3.43 Å and 1 O at 2.97 Å, where Cl had 3 Sr at 2.94 to 3.24 Å, 3 Hg at 3.04 to 3.56 Å, 2 O at 3.24 to 3.50 Å and 1 Cl at 3.55 Å (of which 1 Sr is now 4.03 Å away, 1 Hg is now 4.91 Å away, 1 O is now 3.55 Å away and 1 Cl is now 4.22 Å away), and lies 1.4 Å off the site.", "Formation energy, not settled: 1.97 eV with the Fermi level in mid-gap (0.72 eV at the valence-band top and 0.52 eV at the conduction-band bottom), with chemical potentials, counted from the elements at 0 K, of −0.95 eV for O and −1.43 eV for Cl, in equilibrium with elemental Hg, solid SrCl₂ from the Materials Project and solid Sr₂HgO₂Cl₂ (structure by analogy). By these energies the crystal can't form from Cl₂ and O₂ at 1000 K and 1 bar (−1.20 eV for Cl and −1.10 eV for O), so the growth that needs the least of those gases is taken, whether or not it is the best. Under the conditions that favour it least, it costs 0.01 eV more.", "At a charge of −1 the defect can capture a hole from the valence-band top, which frees 1.64 eV. Its luminescence isn't settled, since its levels aren't, so these numbers are only for information. The atoms then move, by 10.2 amu^½ Å in mass-weighted distance, and give 0.76 eV to phonons, so the emission peaks at 0.88 eV. Of that relaxation, 0.25 eV is the correction for the cell's size, mostly for the ions' polarisation beyond it. The motion and its forces are only those within the cell. By the forces that set off that motion, the phonons' mean energy is 26 meV, and so the Huang–Rhys factor is 29. That makes the band 0.33 eV wide at half its height in the cold, and 0.49 eV at 300 K. The two states' parabolas cross 0.25 eV up, which is the classical barrier to capture without light. Any error in HSE06's gap passes into these energies.", "At a charge of +3 and +1 at least one starting structure didn't settle, or rearranged the whole cell, and is left out. The spin isn't settled, since with no unpaired electrons the charge of +1 lies only about 0.08 eV higher than with two.", "These further numbers aren't settled. Another state at a charge of +3 isn't counted, since the whole cell rearranged. If it is counted, then by r²SCAN's own states, at +3, +2, +1, 0 and −1, the uncounted state at a charge of +3 misses being stable by 0.37 eV."], "on_the_method": {"known_error": "This sort of defect wasn't checked systematically, but donors' levels deeper than 0.1 eV were 0.4 eV from measured ones on average, and anion vacancies' 0.6 eV; formation energies were 0.5 eV off for Schottky and Frenkel pairs, nearly all in halides, and a like calculation of neutral oxygen vacancies was 0.8 eV off."}}, "run_times": {"this_property": ["Our DFT code, r²SCAN single point (28 atoms, 18 k-points): 21 s on 4 vCPUs (Intel Xeon).", "Our DFT code, HSE06 single point with band energies (28 atoms, 18 k-points, bands at 1 k-point): 3.6 min on 32 vCPUs (Intel Xeon).", "Our DFT code, r²SCAN single point with band energies (28 atoms, 36 k-points, bands at 4 k-points): 13 s on 16 vCPUs (AMD EPYC).", "Our DFT code, r²SCAN DFPT Γ-point phonons, permittivity and Born charges with their ground state (28 atoms, 36 k-points, further k-points of its own for the field's response): 4.4 min on 16 vCPUs (Intel Xeon).", "pydefect, finite-size charge corrections, 22 runs: 2 to 3 s each on 4 vCPUs (AMD EPYC), summing to 52 s.", "Its runs, timed or not, include those on the perfect crystal, and any on an element, but not those behind its hull of competing phases."]}}